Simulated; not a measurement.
{"material": "amorphous Ti₀.₆Ga₀.₄O₁.₁N₀.₄₇ on GaN", "family": "amorphous insulators on GaN and silicon carbide", "design": {"channel": "GaN", "host": "Ti", "guest": "Ga", "share": 0.4, "nitrogen": 0.3}, "what": "one cell of amorphous Ti₀.₆Ga₀.₄O₁.₁N₀.₄₇", "formula": "Ga18Ti27N22O48", "method": "Quenched from the melt with the learned potential PET-MAD, which also gave the vibrations, and relaxed with its cell in r²SCAN (our DFT code). The gap with vibrations is from one snapshot, so its difference from the gap at rest is noisy. A gap is at Γ. It passes over one filled level for every 20 anions, and up to as many empty ones that are spread over fewer than ten atoms. The optical permittivity is from r²SCAN in VASP.", "check_against_measurements": {"summary": "Barriers for holes were compared with 18 photoemission values from three groups, mostly of simple oxides on GaN. A change of insulator within one group's values was 0.63 eV off, against 1.03 eV for predicting no change, but among the metal oxides alone it was hardly better than predicting no change. Barriers for electrons failed the same check (1.6 eV off, no better than no change), and oxynitrides, the interface's own dipole and the other properties are unchecked.", "properties": {"barrier for holes": {"bar": "missed, with an error in a change of 0.63 eV, where 0.5 was allowed and predicting no change gives 1.03", "least_change_taken_as_resolved": "0.65 eV"}}, "failed": {"barrier for electrons": "an error in a change of 1.63 eV, against a bar of 0.50 and 1.60 for predicting no change"}}, "known_limit": "Against 12 measured cases on GaN and SiC, ten of this method's conduction edges were within about 0.8 eV, as often high as low. MgO's was about 3 eV too low, and that of an oxide of Al and Ti 1.5 eV too high. So a change in the barrier for electrons between insulators was no better than predicting none.", "caveats": ["By our own rule, a cell is partly crystallised if its cations' strongest Bragg peak is over half a perfect crystal's. Glassy ones have 0.15 to 0.4 of it, and some lie between.", "The hybrid's gaps of these glasses can miss those of real films by about 2 eV either way. Silica's is 9.9 eV against a measured 8.9 (Afanas'ev and Stesmans, 2000), and MgO's barriers on GaN are 2.3 eV for holes and 0.1 for electrons, against a measured 1.2 and 2.8 (Supardan and colleagues, 2019)."], "quench_ps": 14.7, "partly_crystallised": false, "density_g_cm3": 4.037, "optical_permittivity_zz": 5.15, "gap_ev": {"r2scan": 2.488, "hse06": 3.506, "dielectric_dependent_pbe0": 3.795, "dielectric_dependent_pbe0_with_vibrations": 3.401}, "cations": {"Ga": {"anions_around": 4.0, "median_bond_angstrom": 1.9}, "Ti": {"anions_around": 5.296, "median_bond_angstrom": 1.96}}, "largest_force_left_ev_angstrom": 0.052, "structure_from_learned_potential": {"lattice_angstrom": [[11.402, 0.0, 0.0], [0.0, 11.402, 0.0], [0.0, 0.0, 11.402]], "sites_fractional": [["O", 0.0842, 0.6285, 0.4836], ["O", 0.3857, 0.4133, 0.1725], ["O", 0.9633, 0.3731, 0.1088], ["N", 0.9973, 0.6036, 0.2291], ["Ga", 0.2649, 0.1399, 0.2195], ["O", 0.6886, 0.0483, 0.9816], ["O", 0.1635, 0.777, 0.3305], ["Ga", 0.6726, 0.6077, 0.4508], ["Ti", 0.6462, 0.8705, 0.6313], ["Ga", 0.0503, 0.0517, 0.827], ["N", 0.8479, 0.3993, 0.6696], ["Ga", 0.431, 0.2122, 0.7734], ["Ti", 0.3792, 0.7238, 0.6936], ["O", 0.4844, 0.8089, 0.6012], ["Ga", 0.0031, 0.4584, 0.6123], ["O", 0.3775, 0.7904, 0.3863], ["Ga", 0.5438, 0.3636, 0.5522], ["Ti", 0.5057, 0.7379, 0.2904], ["Ti", 0.7645, 0.5386, 0.6935], ["Ga", 0.7784, 0.0091, 0.8429], ["O", 0.4509, 0.582, 0.722], ["N", 0.7618, 0.2848, 0.9646], ["O", 0.1637, 0.2062, 0.5191], ["O", 0.2339, 0.8143, 0.5567], ["Ti", 0.1275, 0.5916, 0.8456], ["Ti", 0.9071, 0.9574, 0.0655], ["O", 0.0827, 0.978, 0.4722], ["N", 0.665, 0.4833, 0.5626], ["O", 0.3988, 0.1567, 0.6319], ["N", 0.0286, 0.8832, 0.1365], ["O", 0.2884, 0.6124, 0.5771], ["Ga", 0.1845, 0.9352, 0.1176], ["O", 0.2745, 0.5307, 0.3452], ["Ti", 0.1501, 0.3391, 0.8337], ["Ti", 0.4127, 0.7533, 0.0026], ["O", 0.5293, 0.6106, 0.3721], ["Ti", 0.1226, 0.7183, 0.625], ["Ti", 0.2195, 0.9178, 0.4177], ["N", 0.2117, 0.7194, 0.7765], ["O", 0.2334, 0.9846, 0.2671], ["O", 0.6654, 0.2498, 0.5381], ["N", 0.381, 0.3711, 0.5162], ["O", 0.9025, 0.7913, 0.3787], ["N", 0.6793, 0.7519, 0.2256], ["Ga", 0.8567, 0.6959, 0.9292], ["Ti", 0.5114, 0.4687, 0.8481], ["O", 0.8628, 0.6221, 0.557], ["O", 0.8826, 0.2122, 0.5464], ["N", 0.2168, 0.0967, 0.0734], ["N", 0.4156, 0.8181, 0.8336], ["O", 0.0447, 0.5802, 0.7108], ["Ti", 0.9375, 0.5702, 0.3826], ["Ti", 0.8491, 0.1262, 0.2837], ["Ti", 0.0344, 0.1233, 0.5085], ["O", 0.8071, 0.6714, 0.7785], ["Ti", 0.3212, 0.1961, 0.5001], ["N", 0.0676, 0.3313, 0.6948], ["O", 0.8038, 0.9251, 0.6164], ["N", 0.316, 0.2401, 0.3289], ["O", 0.958, 0.4226, 0.4586], ["Ga", 0.248, 0.8508, 0.8674], ["Ga", 0.3047, 0.109, 0.9427], ["O", 0.6683, 0.4973, 0.8368], ["Ga", 0.0222, 0.7678, 0.2507], ["O", 0.6041, 0.2157, 0.1537], ["O", 0.6541, 0.9091, 0.7956], ["N", 0.2709, 0.8207, 0.0306], ["O", 0.0105, 0.2199, 0.8822], ["N", 0.5952, 0.0061, 0.5621], ["N", 0.4688, 0.1047, 0.8967], ["O", 0.022, 0.6605, 0.9479], ["O", 0.4438, 0.6767, 0.1561], ["O", 0.7783, 0.0334, 0.4096], ["Ti", 0.4657, 0.9235, 0.471], ["Ti", 0.6492, 0.341, 0.2431], ["Ti", 0.2461, 0.6602, 0.4193], ["Ti", 0.9916, 0.5235, 0.0775], ["N", 0.8312, 0.568, 0.0389], ["O", 0.7744, 0.1307, 0.7314], ["Ga", 0.3391, 0.4706, 0.6416], ["Ti", 0.7256, 0.8706, 0.35], ["O", 0.7813, 0.2745, 0.3219], ["Ga", 0.4794, 0.5178, 0.106], ["O", 0.0117, 0.1008, 0.6783], ["Ga", 0.7455, 0.5982, 0.1884], ["O", 0.4434, 0.5803, 0.9576], ["N", 0.78, 0.5325, 0.3444], ["O", 0.9078, 0.1236, 0.1233], ["Ga", 0.7292, 0.4438, 0.9892], ["Ti", 0.8744, 0.7857, 0.5421], ["O", 0.7815, 0.9649, 0.2038], ["Ga", 0.9139, 0.2478, 0.0194], ["O", 0.5454, 0.3634, 0.355], ["N", 0.6985, 0.7727, 0.4904], ["Ti", 0.924, 0.245, 0.718], ["O", 0.0008, 0.8125, 0.64], ["O", 0.9846, 0.1438, 0.3487], ["O", 0.5243, 0.3443, 0.9463], ["O", 0.2785, 0.2404, 0.8456], ["Ti", 0.3727, 0.3917, 0.3289], ["O", 0.1027, 0.454, 0.9461], ["O", 0.5624, 0.9067, 0.3323], ["O", 0.2469, 0.4652, 0.778], ["Ti", 0.6818, 0.8765, 0.1009], ["Ti", 0.6213, 0.1998, 0.9952], ["Ga", 0.5184, 0.947, 0.8781], ["N", 0.7968, 0.8241, 0.0132], ["N", 0.6377, 0.475, 0.1333], ["O", 0.4891, 0.357, 0.7231], ["Ti", 0.7344, 0.0943, 0.5684], ["O", 0.204, 0.0043, 0.8431], ["N", 0.3456, 0.0223, 0.461], ["N", 0.929, 0.9799, 0.9015], ["O", 0.528, 0.8699, 0.0324], ["Ti", 0.793, 0.3605, 0.4977]]}, "structure_after_r2scan": {"lattice_angstrom": [[11.674, -0.015, 0.112], [-0.015, 11.123, -0.19], [0.112, -0.19, 11.481]], "sites_fractional": [["O", 0.0971, 0.6029, 0.5005], ["O", 0.3943, 0.4052, 0.1779], ["O", 0.9603, 0.3721, 0.0967], ["N", 0.0045, 0.5935, 0.2247], ["Ga", 0.273, 0.1368, 0.2211], ["O", 0.6772, 0.0447, 0.9788], ["O", 0.169, 0.7621, 0.3303], ["Ga", 0.6728, 0.605, 0.446], ["Ti", 0.6424, 0.8685, 0.6266], ["Ga", 0.0453, 0.0464, 0.8204], ["N", 0.8426, 0.3967, 0.6766], ["Ga", 0.4283, 0.2078, 0.7755], ["Ti", 0.383, 0.7207, 0.7023], ["O", 0.482, 0.8101, 0.6082], ["Ga", 0.0327, 0.4711, 0.5897], ["O", 0.3778, 0.7879, 0.3929], ["Ga", 0.5528, 0.3615, 0.5547], ["Ti", 0.5041, 0.7377, 0.2887], ["Ti", 0.7676, 0.5438, 0.6963], ["Ga", 0.7753, 0.0058, 0.8416], ["O", 0.4519, 0.575, 0.7273], ["N", 0.7586, 0.2808, 0.9652], ["O", 0.1627, 0.212, 0.5127], ["O", 0.2214, 0.8148, 0.5485], ["Ti", 0.1217, 0.5998, 0.8428], ["Ti", 0.9068, 0.9545, 0.0668], ["O", 0.0797, 0.9741, 0.4584], ["N", 0.6694, 0.4879, 0.5644], ["O", 0.3759, 0.1484, 0.6417], ["N", 0.0256, 0.884, 0.143], ["O", 0.3066, 0.6171, 0.5761], ["Ga", 0.1787, 0.9359, 0.1155], ["O", 0.2844, 0.5188, 0.3556], ["Ti", 0.1494, 0.3429, 0.8265], ["Ti", 0.4084, 0.7511, 0.0092], ["O", 0.5335, 0.6112, 0.3688], ["Ti", 0.1195, 0.726, 0.6283], ["Ti", 0.219, 0.9147, 0.4108], ["N", 0.2121, 0.7247, 0.7717], ["O", 0.2381, 0.9773, 0.2625], ["O", 0.6708, 0.2445, 0.5407], ["N", 0.3937, 0.3643, 0.5205], ["O", 0.9245, 0.7626, 0.384], ["N", 0.6682, 0.7634, 0.224], ["Ga", 0.858, 0.6979, 0.9318], ["Ti", 0.519, 0.4665, 0.8459], ["O", 0.8583, 0.6272, 0.5615], ["O", 0.8851, 0.2067, 0.5503], ["N", 0.2159, 0.1006, 0.0781], ["N", 0.4149, 0.8173, 0.8405], ["O", 0.0359, 0.5879, 0.7162], ["Ti", 0.9266, 0.5749, 0.3723], ["Ti", 0.8546, 0.1282, 0.2826], ["Ti", 0.037, 0.1225, 0.5033], ["O", 0.8078, 0.6778, 0.7836], ["Ti", 0.3178, 0.1942, 0.5053], ["N", 0.0614, 0.3412, 0.687], ["O", 0.7986, 0.9252, 0.6215], ["N", 0.3308, 0.2306, 0.3346], ["O", 0.9436, 0.4272, 0.4592], ["Ga", 0.2511, 0.853, 0.8726], ["Ga", 0.2981, 0.1153, 0.9443], ["O", 0.6707, 0.5, 0.84], ["Ga", 0.0331, 0.7607, 0.2489], ["O", 0.5996, 0.2194, 0.1521], ["O", 0.6492, 0.908, 0.7923], ["N", 0.2648, 0.8134, 0.0322], ["O", 0.0094, 0.2232, 0.8736], ["N", 0.5985, 0.0045, 0.5574], ["N", 0.461, 0.1061, 0.9003], ["O", 0.0192, 0.6688, 0.9489], ["O", 0.4384, 0.6741, 0.1574], ["O", 0.7876, 0.031, 0.4115], ["Ti", 0.4585, 0.9233, 0.4786], ["Ti", 0.6548, 0.3448, 0.2417], ["Ti", 0.252, 0.6541, 0.4251], ["Ti", 0.9901, 0.5241, 0.0721], ["N", 0.8313, 0.5717, 0.0394], ["O", 0.7766, 0.1313, 0.7339], ["Ga", 0.3433, 0.4709, 0.639], ["Ti", 0.7038, 0.8884, 0.3541], ["O", 0.7812, 0.2718, 0.3122], ["Ga", 0.4802, 0.5092, 0.1011], ["O", 0.016, 0.0969, 0.6729], ["Ga", 0.7373, 0.6092, 0.1822], ["O", 0.4431, 0.5767, 0.9582], ["N", 0.779, 0.5423, 0.3287], ["O", 0.9088, 0.1242, 0.1206], ["Ga", 0.7302, 0.4456, 0.989], ["Ti", 0.8739, 0.7877, 0.5389], ["O", 0.7738, 0.9761, 0.2029], ["Ga", 0.9084, 0.2424, 0.0111], ["O", 0.5554, 0.3637, 0.3579], ["N", 0.7001, 0.7761, 0.4799], ["Ti", 0.9297, 0.2484, 0.7168], ["O", 0.9977, 0.8195, 0.6342], ["O", 0.9864, 0.1505, 0.3488], ["O", 0.5256, 0.3465, 0.9502], ["O", 0.2771, 0.2486, 0.8504], ["Ti", 0.3878, 0.3842, 0.3332], ["O", 0.1043, 0.4594, 0.9398], ["O", 0.5487, 0.9154, 0.3358], ["O", 0.2386, 0.4681, 0.7647], ["Ti", 0.6773, 0.8878, 0.0996], ["Ti", 0.6158, 0.2031, 0.9954], ["Ga", 0.5196, 0.9473, 0.8845], ["N", 0.7931, 0.828, 0.0167], ["N", 0.6359, 0.4791, 0.1303], ["O", 0.5017, 0.346, 0.7257], ["Ti", 0.7408, 0.0927, 0.5737], ["O", 0.1968, 0.0055, 0.8481], ["N", 0.3403, 0.0199, 0.4612], ["N", 0.9237, 0.9826, 0.9022], ["O", 0.5246, 0.8689, 0.036], ["Ti", 0.8016, 0.3573, 0.5209]]}, "run_times": ["r²SCAN and HSE06 on the channel's crystal in our DFT code (4 atoms): 11 s on 16 vCPUs (Intel Xeon).", "melt, quench and vibrations of the glass with PET-MAD, 6 runs (115 atoms): 1,394 to 2,117 s each on 4 vCPUs (AMD EPYC, Intel Xeon).", "r²SCAN relaxation of the glass in our DFT code, 6 runs (115 atoms): 445 to 1,252 s each on 16 vCPUs (AMD EPYC, Intel Xeon).", "levels of the glass in our DFT code, once with HSE06 and twice with dielectric-dependent PBE0, 6 runs (115 atoms): 505 to 1,079 s each on 16 vCPUs (AMD EPYC, Intel Xeon).", "melt and quench of the insulator on the channel with PET-MAD, 10 runs (299 atoms): 1,449 to 1,948 s each on 16 vCPUs (AMD EPYC).", "r²SCAN relaxation of the stack in our DFT code, 10 runs (389 atoms): 359 to 1,301 s each on 16 vCPUs (AMD EPYC, Intel Xeon)."]}